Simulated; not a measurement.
{"material": "amorphous SiO₂/largely crystalline HfO₂ with an oxide layer of 50% Ce and 50% In", "family": "dipole layers between amorphous silica and largely crystalline hafnia", "design": {"dopant": "Ce", "codopant": "In", "share": 50}, "added_cations_1e14_per_cm2": {"Ce": 3.63, "In": 3.63}, "method": "Learned potentials made this structure. NEP89 quenched the two films, and PET-MAD relaxed them, and then, with every mass set to 25 u, melted the middle of the stack at 5000 K, held it at 3200 K for 4.5 ps, cooled it to 1400 K in 9 ps and then to 100 K, and relaxed it. r²SCAN at 500 eV (PAW, Γ point, dipole correction) then relaxed it for up to 12 steps, towards 0.12 eV/Å. Atoms tagged 0 stayed where the potentials put them, and those tagged 2 moved as one body. The undoped stacks' and crystalline oxides' values were calculated beforehand in the DFT code, with the same PAW files. A threshold shift is the vacuum step of a blank, which is the same stack with a layer of HfO₂, less this stack's.", "check_against_measurements": "This method missed its check: for six elements, differences between mean shifts were 0.32 V off, where 0.25 was allowed and predicting no change gives 0.44. That supports a large change's direction, and not its size. The other quantities are unchecked. No measured shift was compared for Ce. No measured shift was compared for In.", "limits": "There is no silicon channel, gate metal or fixed charge, and the layer was put at the interface by hand. The potentials have no explicit long-range electrostatics. PET-MAD's energies favour large dipoles more than r²SCAN's do, so it probably exaggerates differences between layers. The slab's free faces can set its gap. The melt's height is fixed by an assumed volume for each oxide, which the added thickness mostly repeats.", "note": "This is one small glass. Its step scatters from glass to glass by 0.6 to 1.2 V, depending on the layer, so only the mean of many is a prediction. A state's shares are as the DFT code divides it among the atoms, and another division would give other shares.", "zero_of_the_shifts": "The blank only adds HfO₂ to HfO₂, which should shift nothing, yet its vacuum step lies 0.26 ± 0.05 V from that of the stack with no layer, for an unknown cause. So the zero of these shifts is unsure by about that much, and those from the blank were mostly more negative than the measured ones.", "threshold_shift_of_all_cells_V": {"mean": -0.339, "standard_error": 0.061, "cells": 121, "mean_from_the_stack_with_no_layer": -0.083}, "r2SCAN": {"vacuum_step_hafnia_less_silica_eV": -2.015, "slab_gap_eV": 1.536, "highest_filled_state_shares": {"O": 0.92, "Si": 0.02, "Hf": 0.0, "Ce": 0.05, "In": 0.01}, "lowest_empty_state_shares": {"O": 0.04, "Si": 0.0, "Hf": 0.0, "Ce": 0.96, "In": 0.0}, "threshold_shift_V": 0.598, "largest_force_left_eV_per_angstrom": 0.102, "dopants": {"Ce": {"effective_coordination_number": 5.02, "oxygen_bond_angstrom": 2.253, "share_of_its_oxygens_on_Si": 0.4, "share_of_its_oxygens_on_Hf": 0.8}, "In": {"effective_coordination_number": 5.46, "oxygen_bond_angstrom": 2.18, "share_of_its_oxygens_on_Si": 0.2, "share_of_its_oxygens_on_Hf": 0.9}}, "Si_O_Si_bridges": 38, "oxygens_on_one_Si": 20, "O_O_bonds": 0}, "structure_from_the_learned_potentials": {"cell_angstrom": [10.5, 10.5, 29.0], "elements": "O O O O O O Si O O O O O Si Si O O Si O O Si O O Si Si O O O Si O Si Si O O O O O Si O O O Si O O Si Si Si O Si Si Si Si Si O O Si Si O O O O O Si O O Si O O O O O O O Hf O Hf Hf O Hf Hf Hf O Hf O O O O O O O Hf Hf O Hf Hf O O O O Hf O O O Hf O O O O Hf O O O O O Hf O O O Hf Hf Hf O Hf O O O Hf Hf O O O O O O O O O O Hf Hf O O O Hf O Ce O In O O O In O O O In O O O O Ce In Ce Ce O O O", "tags": "1101110100001111010000111111010101100110101000101111100111111001100000012111212122221221212121112122112121121112211121111222212211221222212111221111111111111111111111", "positions_angstrom": [[9.072, 4.339, 10.535], [5.922, 9.965, 16.939], [5.738, 10.232, 6.14], [10.162, 6.702, 11.38], [9.3, 5.809, 14.476], [4.715, 1.579, 10.263], [6.43, 6.566, 7.369], [0.469, 0.888, 14.747], [1.25, 0.537, 7.254], [0.655, 1.933, 5.133], [3.642, 8.702, 6.579], [6.142, 5.999, 8.89], [6.227, 7.051, 15.856], [5.063, 6.744, 9.901], [10.078, 1.273, 8.913], [9.366, 2.836, 14.705], [0.728, 7.141, 7.77], [2.282, 1.947, 9.23], [9.621, 7.134, 5.223], [8.644, 1.46, 8.108], [10.139, 5.967, 7.527], [3.02, 0.403, 5.46], [2.694, 5.715, 11.407], [5.439, 2.634, 14.295], [6.034, 10.407, 11.838], [6.817, 3.41, 14.31], [1.469, 1.301, 12.121], [0.821, 7.767, 10.875], [0.461, 9.756, 5.028], [6.19, 8.76, 12.169], [0.999, 1.764, 8.29], [4.18, 5.635, 10.746], [2.16, 6.698, 7.117], [0.9, 7.571, 9.296], [6.848, 2.576, 11.403], [4.944, 6.432, 6.654], [1.363, 0.512, 5.637], [7.908, 2.447, 9.147], [5.024, 8.291, 13.239], [7.773, 0.113, 7.882], [3.509, 0.885, 9.462], [8.379, 9.39, 5.711], [1.43, 4.981, 10.602], [7.14, 9.61, 6.768], [4.124, 10.233, 6.518], [3.674, 7.267, 7.289], [1.03, 2.401, 17.279], [10.28, 2.947, 6.118], [1.906, 10.312, 11.73], [1.018, 4.017, 17.55], [5.653, 1.48, 11.586], [8.298, 2.841, 10.691], [5.587, 1.172, 15.023], [0.056, 8.493, 7.174], [9.87, 8.713, 5.721], [6.352, 0.948, 16.442], [2.692, 9.871, 13.086], [9.316, 2.023, 11.623], [4.248, 3.366, 15.165], [0.38, 4.836, 16.336], [0.242, 4.29, 18.978], [9.252, 5.818, 6.171], [8.962, 2.128, 6.656], [5.78, 7.872, 10.808], [10.369, 5.066, 11.21], [9.746, 4.379, 5.527], [3.961, 7.389, 8.884], [6.796, 8.162, 7.432], [7.65, 5.815, 6.576], [4.055, 0.388, 8.011], [0.745, 3.134, 7.433], [2.861, 10.225, 10.404], [5.164, 6.594, 22.442], [7.49, 4.339, 19.382], [6.643, 9.725, 20.023], [9.654, 8.047, 19.799], [5.164, 2.71, 23.915], [6.743, 6.242, 19.02], [3.414, 4.006, 23.545], [0.808, 8.808, 17.171], [1.664, 2.71, 23.918], [6.915, 9.257, 23.543], [10.414, 0.227, 22.157], [6.914, 2.756, 21.961], [4.65, 3.421, 19.602], [5.167, 7.962, 23.913], [5.164, 10.402, 23.967], [2.096, 6.423, 20.291], [3.412, 2.755, 21.96], [4.116, 5.091, 16.2], [3.414, 9.256, 23.543], [7.645, 8.174, 18.873], [6.912, 4.006, 23.545], [3.678, 5.186, 19.611], [10.055, 7.507, 17.949], [4.898, 5.614, 18.043], [3.414, 0.228, 22.153], [7.719, 8.449, 12.574], [8.662, 6.592, 22.443], [10.418, 8.006, 21.957], [8.748, 3.101, 17.202], [8.767, 2.151, 20.202], [10.414, 9.254, 23.544], [8.775, 9.724, 20.483], [3.415, 5.478, 22.156], [2.457, 9.352, 15.758], [5.393, 1.024, 20.308], [1.664, 6.592, 22.441], [10.182, 0.021, 17.658], [9.852, 8.839, 15.678], [4.774, 7.671, 16.22], [8.665, 7.961, 23.914], [8.664, 10.403, 23.972], [6.662, 2.353, 19.33], [1.526, 1.538, 20.276], [5.196, 6.28, 20.378], [10.415, 2.754, 21.963], [0.965, 5.274, 14.386], [9.369, 4.113, 20.261], [9.766, 1.619, 16.309], [7.167, 6.344, 17.067], [5.165, 1.343, 22.442], [3.415, 8.005, 21.958], [1.664, 5.152, 23.968], [5.164, 5.152, 23.97], [0.061, 2.324, 13.142], [1.664, 1.342, 22.445], [8.666, 2.711, 23.918], [7.944, 0.665, 16.113], [4.812, 2.129, 12.861], [8.66, 5.152, 23.971], [6.913, 5.478, 22.155], [0.844, 9.142, 19.543], [6.918, 8.007, 21.958], [1.664, 7.96, 23.912], [6.917, 0.23, 22.155], [1.665, 10.401, 23.97], [3.983, 9.349, 17.227], [10.413, 4.006, 23.547], [5.054, 8.709, 19.266], [7.382, 0.528, 18.796], [8.759, 6.247, 20.349], [8.666, 1.343, 22.446], [10.412, 5.478, 22.157], [3.215, 1.804, 18.865], [0.639, 9.282, 11.414], [2.901, 8.418, 19.903], [7.282, 8.094, 15.258], [0.891, 7.313, 13.913], [2.312, 7.343, 11.415], [10.28, 0.576, 19.694], [2.576, 7.963, 17.864], [2.669, 5.438, 12.983], [0.058, 4.366, 12.664], [8.139, 9.143, 16.903], [5.771, 5.667, 15.138], [1.639, 3.172, 14.305], [2.628, 4.356, 17.869], [2.622, 6.022, 15.448], [8.18, 4.441, 15.639], [9.118, 7.856, 13.966], [2.583, 1.246, 14.84], [3.036, 7.85, 13.941], [3.511, 0.955, 16.792], [3.157, 10.287, 18.936], [6.0, 2.219, 17.423]]}, "structure_after_r2SCAN": {"cell_angstrom": [10.5, 10.5, 29.0], "elements": "O O O O O O Si O O O O O Si Si O O Si O O Si O O Si Si O O O Si O Si Si O O O O O Si O O O Si O O Si Si Si O Si Si Si Si Si O O Si Si O O O O O Si O O Si O O O O O O O Hf O Hf Hf O Hf Hf Hf O Hf O O O O O O O Hf Hf O Hf Hf O O O O Hf O O O Hf O O O O Hf O O O O O Hf O O O Hf Hf Hf O Hf O O O Hf Hf O O O O O O O O O O Hf Hf O O O Hf O Ce O In O O O In O O O In O O O O Ce In Ce Ce O O O", "tags": "1101110100001111010000111111010101100110101000101111100111111001100000012111212122221221212121112122112121121112211121111222212211221222212111221111111111111111111111", "positions_angstrom": [[8.995, 4.218, 10.568], [5.746, 9.495, 16.899], [5.738, 10.232, 6.14], [10.132, 6.534, 11.392], [9.259, 5.494, 14.442], [4.688, 1.44, 10.31], [6.43, 6.566, 7.369], [0.453, 0.552, 14.633], [1.25, 0.537, 7.254], [0.655, 1.933, 5.133], [3.642, 8.702, 6.579], [6.142, 5.999, 8.89], [6.08, 6.576, 15.8], [5.019, 6.665, 9.89], [10.073, 1.292, 8.912], [9.262, 2.421, 14.622], [0.728, 7.141, 7.77], [2.268, 1.889, 9.262], [9.621, 7.134, 5.223], [8.644, 1.46, 8.108], [10.139, 5.967, 7.527], [3.02, 0.403, 5.46], [2.66, 5.521, 11.361], [5.358, 2.265, 14.374], [6.009, 10.232, 11.878], [6.728, 3.021, 14.507], [1.499, 1.107, 12.133], [0.792, 7.606, 10.896], [0.461, 9.756, 5.028], [6.143, 8.594, 12.224], [0.999, 1.764, 8.29], [4.126, 5.5, 10.654], [2.16, 6.698, 7.117], [0.872, 7.501, 9.314], [6.829, 2.398, 11.45], [4.944, 6.432, 6.654], [1.363, 0.512, 5.637], [7.845, 2.4, 9.141], [5.003, 8.1, 13.311], [7.773, 0.113, 7.882], [3.478, 0.802, 9.47], [8.379, 9.39, 5.711], [1.373, 4.832, 10.552], [7.14, 9.61, 6.768], [4.124, 10.233, 6.518], [3.674, 7.267, 7.289], [0.95, 1.959, 17.13], [10.28, 2.947, 6.118], [1.927, 10.117, 11.728], [0.833, 3.55, 17.483], [5.633, 1.3, 11.616], [8.247, 2.712, 10.692], [5.464, 0.758, 15.013], [0.056, 8.493, 7.174], [9.87, 8.713, 5.721], [6.216, 0.478, 16.432], [2.706, 9.645, 13.079], [9.298, 1.847, 11.544], [4.123, 2.938, 15.228], [0.219, 4.45, 16.31], [0.059, 3.726, 18.94], [9.252, 5.818, 6.171], [8.962, 2.128, 6.656], [5.711, 7.738, 10.866], [10.331, 4.898, 11.195], [9.746, 4.379, 5.527], [3.961, 7.389, 8.884], [6.796, 8.162, 7.432], [7.65, 5.815, 6.576], [4.055, 0.388, 8.011], [0.745, 3.134, 7.433], [2.829, 10.094, 10.364], [4.861, 6.02, 22.394], [7.261, 3.75, 19.335], [6.332, 9.156, 20.003], [9.334, 7.495, 19.746], [4.86, 2.136, 23.867], [6.489, 5.636, 18.974], [3.11, 3.432, 23.497], [0.645, 8.42, 17.099], [1.361, 2.136, 23.869], [6.612, 8.683, 23.494], [10.111, -0.347, 22.108], [6.61, 2.182, 21.912], [4.34, 2.893, 19.586], [4.863, 7.388, 23.865], [4.86, 9.828, 23.919], [1.789, 5.873, 20.249], [3.109, 2.181, 21.912], [3.971, 4.719, 16.143], [3.111, 8.682, 23.494], [7.266, 7.574, 18.904], [6.608, 3.432, 23.497], [3.414, 4.672, 19.563], [9.589, 7.271, 17.775], [4.69, 5.084, 18.022], [3.111, -0.346, 22.105], [7.678, 8.279, 12.61], [8.359, 6.018, 22.395], [10.114, 7.433, 21.908], [8.765, 2.627, 17.15], [8.491, 1.594, 20.178], [10.111, 8.68, 23.496], [8.486, 9.139, 20.469], [3.112, 4.905, 22.108], [2.318, 8.954, 15.751], [5.089, 0.46, 20.261], [1.36, 6.018, 22.392], [10.136, -0.342, 17.626], [9.756, 8.609, 15.571], [4.658, 7.202, 16.274], [8.361, 7.387, 23.866], [8.36, 9.829, 23.924], [6.402, 1.792, 19.347], [1.214, 0.986, 20.255], [4.928, 5.778, 20.327], [10.112, 2.18, 21.915], [0.898, 4.976, 14.361], [9.152, 3.542, 20.196], [9.649, 1.131, 16.183], [6.943, 5.746, 17.011], [4.862, 0.769, 22.394], [3.112, 7.431, 21.91], [1.36, 4.578, 23.92], [4.86, 4.578, 23.921], [0.022, 2.078, 13.081], [1.361, 0.768, 22.396], [8.362, 2.137, 23.87], [7.812, 0.184, 16.13], [4.775, 1.895, 12.897], [8.357, 4.578, 23.923], [6.609, 4.904, 22.107], [0.533, 8.546, 19.513], [6.614, 7.433, 21.909], [1.36, 7.386, 23.864], [6.613, -0.344, 22.107], [1.362, 9.828, 23.922], [3.813, 8.875, 17.241], [10.11, 3.432, 23.499], [4.682, 8.278, 19.22], [7.136, -0.043, 18.817], [8.519, 5.658, 20.28], [8.363, 0.77, 22.398], [10.108, 4.904, 22.109], [2.878, 1.294, 18.809], [0.635, 9.11, 11.462], [2.578, 7.873, 19.841], [7.209, 7.571, 15.27], [0.832, 7.019, 13.878], [2.276, 7.15, 11.43], [9.978, 0.017, 19.668], [2.321, 7.424, 17.786], [2.651, 5.188, 12.929], [0.044, 4.124, 12.61], [8.001, 8.634, 16.886], [5.52, 5.311, 14.97], [1.549, 2.91, 14.309], [2.413, 3.928, 17.829], [2.496, 5.691, 15.423], [8.215, 4.074, 15.661], [9.084, 7.533, 13.904], [2.525, 0.93, 14.803], [2.981, 7.558, 13.923], [3.435, 0.524, 16.813], [2.704, 9.762, 18.809], [5.918, 1.749, 17.418]]}, "run_times": ["melt and quench of 2 cells with the learned potential PET-MAD, 64 runs (166 atoms): 2,064 to 6,425 s each on 4 vCPUs (AMD EPYC, Intel Xeon).", "r²SCAN relaxation, 127 runs (166 atoms): 439 to 4,465 s each on 16 vCPUs (AMD EPYC, Intel Xeon).", "HSE06 single point, 4 runs (166 atoms): 802 to 1,595 s each on 16 vCPUs (AMD EPYC, Intel Xeon).", "r²SCAN relaxation, with no result as it passed its time limit: 21,604 s on 16 vCPUs (AMD EPYC)."]}